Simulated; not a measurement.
{"formula": "Ni2FeSbO6", "space_group": "R3", "property": "infrared spectrum", "method": {"name": "r²SCAN+U (U = 2.4 eV on Ni and 2.5 eV on Fe), from the harmonic vibrations at Γ and the Born charges, with those charges from Berry phases, and with the electronic permittivity in HSE06", "program": "dft", "known_error": "In our tests of r²SCAN on 200 measured infrared and Raman lines of 41 crystals, half of the frequencies were within 1.6% and nine in ten within 7%, soft ones worst, but no intensity was compared with a measurement; none of those tests was on a magnet."}, "notes": ["In our tests HSE06's electronic permittivity was 5% below the measured one in MnO, and 7 to 25% below PBEsol+U's in four oxides.", "By symmetry, the optical modes are 9A + 9E, seen in both Raman and infrared spectra.", "Only a few kinds of bond are examined in naming a mode's motion, so it may also stretch others.", "The lines are at their harmonic, transverse frequencies. Stability away from Γ wasn't calculated. Intensities are areas, averaged over directions and for a mole of the formula as it's written. A relative one has the largest as 100. Brackets give the direction of the field that is absorbed. Only the main shares of the kinetic energy are given.", "The values leave out spin–orbit coupling.", "The remaining notes are on the crystal's structure and ground state.", "In our tests on oxides, the gap in r²SCAN with a U missed measured ones by 0.5 eV on average, and was about as often too wide as too narrow.", "r²SCAN+U can choose the wrong magnetic order, or give one to a crystal that really has none."], "values": {"infrared_active_lines": 18, "strongest_line_cm-1": 421, "its_intensity_km_per_mol": 1614, "total_intensity_km_per_mol": 7272, "highest_polar_longitudinal_frequency_cm-1": 713, "lines": [{"frequency_cm-1": 180, "symmetry": "A (∥ c)", "relative_intensity": 0, "raman_active": true, "kinetic_energy": "Ni 63%, Sb 18%, Fe 17%"}, {"frequency_cm-1": 218, "symmetry": "A (∥ c)", "relative_intensity": 7, "raman_active": true, "kinetic_energy": "Ni 46%, Fe 35%"}, {"frequency_cm-1": 220, "symmetry": "E (⊥ c)", "relative_intensity": 5, "raman_active": true, "kinetic_energy": "Ni 52%, Sb 28%, Fe 17%"}, {"frequency_cm-1": 229, "symmetry": "E (⊥ c)", "relative_intensity": 14, "raman_active": true, "kinetic_energy": "Ni 55%, Fe 40%"}, {"frequency_cm-1": 276, "symmetry": "E (⊥ c)", "relative_intensity": 2, "raman_active": true, "kinetic_energy": "O 55%, Ni 23%"}, {"frequency_cm-1": 295, "symmetry": "A (∥ c)", "relative_intensity": 44, "raman_active": true, "kinetic_energy": "O 40%, Ni 33%, Fe 22%"}, {"frequency_cm-1": 311, "symmetry": "E (⊥ c)", "relative_intensity": 13, "raman_active": true, "kinetic_energy": "O 54%, Ni 25%"}, {"frequency_cm-1": 342, "symmetry": "E (⊥ c)", "relative_intensity": 44, "raman_active": true, "kinetic_energy": "O 85%"}, {"frequency_cm-1": 350, "symmetry": "A (∥ c)", "relative_intensity": 22, "raman_active": true, "kinetic_energy": "O 42%, Sb 25%, Ni 23%"}, {"frequency_cm-1": 413, "symmetry": "A (∥ c)", "relative_intensity": 0, "raman_active": true, "kinetic_energy": "O 98%"}, {"frequency_cm-1": 421, "symmetry": "E (⊥ c)", "relative_intensity": 100, "raman_active": true, "kinetic_energy": "O 89%"}, {"frequency_cm-1": 450, "symmetry": "A (∥ c)", "relative_intensity": 28, "raman_active": true, "kinetic_energy": "O 94%"}, {"frequency_cm-1": 477, "symmetry": "E (⊥ c)", "relative_intensity": 62, "raman_active": true, "kinetic_energy": "O 93%"}, {"frequency_cm-1": 536, "symmetry": "A (∥ c)", "relative_intensity": 3, "raman_active": true, "kinetic_energy": "O 100%"}, {"frequency_cm-1": 543, "symmetry": "E (⊥ c)", "relative_intensity": 24, "raman_active": true, "kinetic_energy": "O 97%", "motion": "stretches Sb–O and Fe–O"}, {"frequency_cm-1": 596, "symmetry": "A (∥ c)", "relative_intensity": 44, "raman_active": true, "kinetic_energy": "O 95%", "motion": "stretches Sb–O"}, {"frequency_cm-1": 643, "symmetry": "E (⊥ c)", "relative_intensity": 39, "raman_active": true, "kinetic_energy": "O 95%", "motion": "stretches Sb–O"}, {"frequency_cm-1": 699, "symmetry": "A (∥ c)", "relative_intensity": 0, "raman_active": true, "kinetic_energy": "O 100%", "motion": "stretches Sb–O and Fe–O"}]}, "structure": {"cell": {"a": 5.121, "c": 13.84}, "sites": [["Ni", "3a", 0, 0, 0], ["Ni", "3a", 0, 0, 0.4944], ["Fe", "3a", 0, 0, 0.2048], ["Sb", "3a", 0, 0, 0.6981], ["O", "9b", 0.0356, 0.3519, 0.7664], ["O", "9b", 0.0374, 0.6773, 0.2686]], "relaxed_in": "r²SCAN+U (U = 2.4 eV on Ni and 2.5 eV on Fe)", "starting_structure": "a calculated one from the Alexandria database"}, "ground_state": {"method": "r²SCAN+U", "program": "dft", "energy_above_hull_meV_per_atom": 21, "magnetic_order": "antiferromagnetic"}, "notes_on_the_results": {"notes": ["The Born charges, as means over directions and each element's atoms, are 1.96 for Ni, 3.91 for Fe, 5.07 for Sb and −2.15 for O. A line's dipole needn't follow from the mean Born charges, since their principal values run from −3.00 to −1.48 for O."]}, "run_times": {"this_property": ["r²SCAN+U finite-difference Γ-point phonons with their ground state (20 atoms, 81 k-points, spin-polarised): 10 min on 16 vCPUs (Intel Xeon).", "r²SCAN+U single point with Berry-phase polarisation, 21 runs (20 atoms, 6×6×6 k-mesh, spin-polarised): 21 s to 3.3 min each on 16 vCPUs (Intel Xeon), summing to 39 min.", "HSE06 single point (20 atoms, 25 k-points, spin-polarised): 49 s on 16 vCPUs (Intel Xeon).", "HSE06 DFPT permittivity and Born charges with their ground state (20 atoms, 25 k-points, further k-points of its own for the field's response, spin-polarised): 5.6 min on 32 vCPUs (Intel Xeon).", "Together these used 16 vCPU-hours."]}}